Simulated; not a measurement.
{"formula": "MgZn4In", "space_group": "F-43m", "property": "optical response and colour of a metal", "method": {"name": "r²SCAN", "program": "dft", "known_error": "In our tests on 21 metals, its reflectance near 633 nm missed the measured one by 4 percentage points in the median, but by 19 to 28 in copper, TiN and AuAl₂, and in an earlier test by 38 in VN."}, "notes": ["The spectrum is that of independent particles, without local fields or spin–orbit coupling. The free electrons' damping isn't calculated, but taken as 0.1 eV. The transitions between bands are smeared by 0.1 eV, and their lifetimes, which would smooth peaks and dips, are left out.", "A reflectance is a flat surface's at normal incidence, and the colour is that of its mirror reflection in daylight. They and ε are means over polarisations. The film is free-standing and has that mean ε, and the sunlight is AM1.5G. The sphere is far smaller than the wavelength, and a value for a range is a mean over photon energy.", "The lowest plasmon is taken as the first energy at which ε₁ rises through zero with an ε₂ under 2, or under 5 if that zero is sharp. The strongest peak of energy loss can lie far higher. Over 8 eV ε₁ often grazes zero, so the plasmon can be many eV wide, and another zero could have counted. Its energy hasn't been tested against measurement."], "values": {"unscreened_plasma_energy_of_free_electrons_eV": 8.36, "lowest_plasmon_eV": 11.78, "interband_onset_eV": null, "reflectance_percent": {"450 nm": 87, "550 nm": 90, "633 nm": 91, "650 nm": 91}, "permittivity_at_633_nm": {"ε1": -43, "ε2": 15}, "interband_ε2": {"0.5 eV": 188, "0.75 eV": 192, "1 eV": 95, "1.25 eV": 60, "1.5 eV": 32, "2 eV": 14, "3 eV": 5.8, "5 eV": 1.1}, "plasmonic_quality_−ε1/ε2_at_633_nm": 2.8, "colour_CIELAB": {"L*": 96, "a*": 0, "b*": 1, "C*": 1}, "sunlight_absorbed_by_an_opaque_piece_percent": 10, "daylight_through_a_10_nm_film_percent": 14, "absorption_of_a_small_sphere_in_water_um2_per_um3": {"400 to 700 nm": 4.0, "700 to 1350 nm": 0.79}, "mean_interband_ε2_from_800_to_2500_nm": 112}, "structure": {"cell": {"a": 7.419}, "sites": [["Mg", "4a", 0, 0, 0], ["Zn", "16e", 0.6259, 0.6259, 0.6259], ["In", "4c", 0.25, 0.25, 0.25]], "relaxed_in": "r²SCAN", "starting_structure": "a calculated one from the Alexandria database"}, "ground_state": {"method": "r²SCAN", "program": "dft", "energy_above_hull_meV_per_atom": 74, "magnetic_order": "none"}, "notes_on_the_results": {"notes": ["With the transitions between bands, the lowest plasmon lies at 11.78 eV, where the mean ε₁ rises through zero and ε₂, with the free electrons' part, is 0.51.", "Up to 8 eV, the mean ε₂ of the transitions between bands has a local peak of 226 at 0.6 eV. It is already over 1 at 0.3 eV, the lowest energy that is looked at, so no onset is given. A clear window, in which it stays under 1 just above the plasmon, is looked for only where the plasmon lies under 5 eV.", "The absorption of a small sphere of it in water has no strong, clear peak between 0.5 and 5 eV, but rises to 68 μm² per μm³ by 5 eV. The sphere's plasmon needs ε₁ near −3.5 and a small ε₂."]}, "run_times": {"this_property": ["r²SCAN single point with independent-particle optics (6 atoms, 9×9×9 k-mesh, 69 bands, k·p interpolation between the k-points): 37 s on 4 vCPUs (AMD EPYC)."]}}